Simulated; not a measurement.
{"formula": "In2Se2S", "space_group": "C2/m", "property": "point defect", "of": {"defect": "S on Se's site", "site": ["Se", "4i", 0.1009, 0, 0.8141]}, "method": {"name": "r²SCAN+rVV10 supercell at one k-point, searched from several starting structures in PBEsol, corrected for its size, and set against HSE06's band edges", "program": "VASP 6.6.1, with our DFT code for the band edges and the permittivity, and pydefect 0.10.1 for the correction", "known_error": "This sort of defect wasn't checked systematically, but donors' levels deeper than 0.1 eV were 0.4 eV from measured ones on average, and anion vacancies' 0.6 eV, and localised holes were up to 0.8 eV too deep; formation energies were 0.5 eV off for Schottky and Frenkel pairs, nearly all in halides, and a like calculation of neutral oxygen vacancies was 0.8 eV off."}, "notes": ["Charges from +2 to −2 were calculated, in a supercell of 50 atoms whose images lie 10.4 Å apart. There, at one mean-value k-point, away from Γ, VASP relaxed 17 defect structures with PBEsol, and then, with r²SCAN+rVV10, the best at each charge that the defect held. A relaxation stops, often at its first step in the second functional, once it is predicted to gain under 4 meV more in the first or 8 meV in the second, and that gain is counted. One that runs out of steps may have up to 50 meV left. The size correction (after Kumagai and Oba) uses a static permittivity of 8.2 to 15.2 by axis. Of two sites it is on the one that is lowest at a charge of 0, by 0.01 eV in PBEsol. Its other charges were started only there, and on another site its levels may differ.", "The remaining notes are on the crystal's structure and ground state.", "The gap in r²SCAN+rVV10 is typically 20 to 30% too narrow, by our tests."], "caution": "Some of these results are doubtful; see the notes after them.", "structure": {"cell": {"a": 20.118, "b": 3.967, "c": 6.797, "beta": 88.14}, "sites": [["In", "4i", 0.1189, 0, 0.4444], ["In", "4i", 0.3357, 0, -0.0011], ["Se", "4i", 0.1009, 0, 0.8141], ["Se", "4i", 0.4396, 0, 0.7226], ["S", "4i", 0.2209, 0, 0.2099]], "relaxed_in": "r²SCAN+rVV10", "starting_structure": "a calculated one from the Alexandria database"}, "values": {"host_band_gap_eV": 1.99, "stable_charges": [1, 0], "transition_levels": [{"charges": "+1/0", "above_valence_band_eV": 0.03, "below_conduction_band_eV": 1.96, "kind": "hole localised at the defect"}], "formation_energy_with_fermi_level_at_valence_band_top_eV": {"+2": 0.69, "+1": 0.04, "0": 0.07}, "formation_energy_with_fermi_level_in_mid_gap_eV": 0.07, "growth_for_these_energies": {"favours_the_defect": "most", "chemical_potentials_from_elements_at_0_K_eV": {"S": -0.16, "Se": 0.0}, "in_equilibrium_with": ["the phases into which the crystal would decompose, in its place", "solid In₂S₃ from the Materials Project", "solid In₂Se₃ (structure by analogy)"]}, "unpaired_electrons": {"+1": 1, "0": 0}}, "ground_state": {"method": "r²SCAN+rVV10", "program": "our DFT code", "energy_above_hull_meV_per_atom": 45, "magnetic_order": "none"}, "notes_on_the_results": {"notes": ["The perfect crystal gains by a distortion that a defect or a carrier set off in another calculation, so it is probably unstable at 0 K, and these numbers are for the undistorted form.", "Aligned by the mean electrostatic potential, HSE06's valence-band top lies 0.28 eV below r²SCAN+rVV10's, and its conduction-band bottom 0.16 eV above r²SCAN+rVV10's, whose gap is 1.55 eV with the supercell's settings. Unless it is said below, a deep level stays put while those edges move, so its depth changes by that edge's shift.", "At the level (+1/0) the hole is localised on a pair of Se that were 3.81 Å apart. Its energy is taken from the orbital that it empties, in the distorted cell with that orbital filled, since r²SCAN would spread it out, and moves with the valence-band top from r²SCAN to HSE06.", "At a charge of 0, it has 3 In at 2.43 to 2.60 Å, where Se had 3 In at 2.53 to 2.70 Å. At a charge of +1 the defect has the localised hole. It is shared by two Se, which close from 3.81 to 3.14 Å and hold 39% and 34% of its orbital.", "At a charge of +2 it or the atoms near it can rearrange, but the best such structure that was found misses being stable by 0.65 eV where it comes nearest: it has 3 In at 2.43 to 2.61 Å, where Se had 3 In at 2.53 to 2.70 Å, and 2 S atoms have moved 0.8 Å off their sites, and two S have formed a bond of 2.11 Å.", "These energies put the crystal 45 meV per atom above its competing phases of other formulas, so it is taken as level with them, which narrows the chemical potentials' range or fixes them.", "These further numbers aren't settled. The distortion that traps the hole costs 0.99 eV, so that its light would peak at 0.97 eV.", "The level (+1/0) lies so near the valence-band top that the charge +1 may not be stable. An electron that might trap itself beside it wasn't sought. Only the nearest neighbours are listed, so longer bonds may be left out.", "The remaining notes are on the crystal's structure and ground state.", "The crystal's relaxation moved far from the starting structure."]}, "run_times": {"this_property": ["Our DFT code, r²SCAN single point, 2 runs (10 atoms): 8 s (36 k-points) and 16 s (144 k-points) on 4 vCPUs (AMD EPYC).", "Our DFT code, r²SCAN single point with band energies (10 atoms, 36 k-points, bands at 99 k-points): 9 s on 16 vCPUs (AMD EPYC).", "Our DFT code, r²SCAN single point with band energies, 2 runs (10 atoms, 36 k-points): 8 s (bands at 15 k-points) and 17 s (bands at 59 k-points) on 4 vCPUs (AMD EPYC).", "Our DFT code, HSE06 single point with band energies (10 atoms, 36 k-points, bands at 6 k-points): 94 s on 16 vCPUs (Intel Xeon).", "Our DFT code, r²SCAN single point with band energies (10 atoms, 100 k-points, bands at 4 k-points): 13 s on 4 vCPUs (Intel Xeon).", "Our DFT code, r²SCAN DFPT Γ-point phonons, permittivity and Born charges with their ground state (10 atoms, 60 k-points, 240-point k-mesh for the density and further k-points of its own for the field's response): 96 s on 16 vCPUs (Intel Xeon).", "pydefect, finite-size charge corrections, 19 runs: 2 to 4 s each on 4 vCPUs (AMD EPYC), summing to 48 s.", "Its runs, timed or not, include those on the perfect crystal, and any on an element, but not those behind its hull of competing phases."]}}